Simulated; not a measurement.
{"formula": "La5MgZn4", "space_group": "P4/mmm", "property": "orbital make-up of the electronic states", "method": {"name": "r²SCAN, with Löwdin's projections of the states", "program": "our DFT code", "known_error": "In our tests on 61 crystals, our DFT code and VASP agreed within 0.05 eV on a centre and 1 point on a share nine times in ten, but another choice of orbitals often changes a share by 10 to 60% of itself, and typically moves a centre by 0.1 eV, or by 0.3 for an early metal's d and 0.7 for a metal's p."}, "notes": ["Our DFT code projects the states on free atoms' orbitals, made orthogonal by Löwdin's method, and our own script averages over energy, so counts and shares are approximate.", "A shell's centre is the mean energy of the middle 80% of its filled states, over all its element's atoms, and its marks are the means around their 10% and 90% points. Its count includes its share of the bonds, so a formally empty shell has one too.", "In our tests against measurement (in arXiv:1505.05245 and arXiv:2007.11150), r²SCAN put the d states of Zn and Cd 1.6 to 3.2 eV too high.", "Energies are from the Fermi level, and states are counted down to −12 eV, or −17 for La 5d and Zn 3d. A shell may have gaps between its marks, so its centre is a mean and needn't be a level. Weight in a distant band can pull a mark far out, and the centre too.", "Densities of states are of both spins, and are converged to about 5%, except beside narrow peaks and in dips. Those at the Fermi level are averaged over about 0.1 eV, so beside a steep edge they take in its tail.", "The rest of the states lies in shells that aren't named, such as most elements' outer s, or in no orbital, as between the atoms. Most metals' empty p shells aren't projected on, so their neighbours' counts and shares take in part of that weight.", "The d shell of La is wide enough to take in part of the neighbours' states, so its weight in the filled states and at the Fermi level can be too high.", "The f shell of La is empty in the free atom, so its count is mixed in from other states, and its weight in the filled states and at the Fermi level depends much on the projection."], "structure": {"cell": {"a": 3.779, "c": 19.188}, "sites": [["La", "1a", 0, 0, 0], ["La", "2g", 0, 0, 0.1944], ["La", "2g", 0, 0, 0.3837], ["Mg", "1d", 0.5, 0.5, 0.5], ["Zn", "2h", 0.5, 0.5, 0.0972], ["Zn", "2h", 0.5, 0.5, 0.2925]], "relaxed_in": "r²SCAN", "starting_structure": "a calculated one from the Alexandria database"}, "values": {"filled_shells": {"La 5d": {"electrons_per_atom": 2.7, "centre_eV": -1.44, "lower_mark_eV": -4.1, "upper_mark_eV": -0.2}, "La 4f": {"electrons_per_atom": 0.1, "centre_eV": -0.87, "lower_mark_eV": -3.6, "upper_mark_eV": -0.1}, "Zn 3d": {"electrons_per_atom": 9.9, "centre_eV": -7.15, "lower_mark_eV": -7.2, "upper_mark_eV": -7.1}}, "states_at_the_fermi_level_per_eV_per_atom": 0.96, "mean_states_per_eV_per_atom_in_ranges_from_the_fermi_level": {"−1.5 to 0 eV": 0.86, "−0.3 to 0 eV": 1.03, "0 to 0.3 eV": 0.9, "0 to 1.5 eV": 1.06}, "shares_at_the_fermi_level_percent": {"La 5d": 76, "La 4f": 6, "Zn 3d": 1, "the rest": 17}, "states_at_the_fermi_level_per_eV_per_atom_of_its_element": {"La 5d": 1.46, "La 4f": 0.12, "Zn 3d": 0.02}}, "ground_state": {"method": "r²SCAN", "program": "our DFT code", "energy_above_hull_meV_per_atom": 0, "magnetic_order": "none"}, "notes_on_the_results": {"notes": ["Within 1.5 eV of the Fermi level the density of states, per eV and atom and averaged over about 0.1 eV, is highest (1.83) at +1.25 eV. Within 1.5 eV of the Fermi level it is lowest (0.30) at +0.65 eV."]}, "run_times": {"this_property": ["Our DFT code, r²SCAN single point with density of states (10 atoms, 243 k-points, 1,156-point k-mesh for the density of states): 18 s on 16 vCPUs (AMD EPYC)."]}}